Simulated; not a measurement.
{"formula": "La3Ag3Ga2", "space_group": "Cmcm", "property": "optical response and colour of a metal", "method": {"name": "r²SCAN", "program": "dft", "known_error": "In our tests on 21 metals, its reflectance near 633 nm missed the measured one by 4 percentage points in the median, but by 19 to 28 in copper, TiN and AuAl₂, and in an earlier test by 38 in VN."}, "notes": ["The spectrum is that of independent particles, without local fields or spin–orbit coupling. The free electrons' damping isn't calculated, but taken as 0.1 eV. The transitions between bands are smeared by 0.1 eV, and their lifetimes, which would smooth peaks and dips, are left out.", "A reflectance is a flat surface's at normal incidence, and the colour is that of its mirror reflection in daylight. They and ε are means over polarisations. The film is free-standing and has that mean ε, and the sunlight is AM1.5G. The sphere is far smaller than the wavelength, and a value for a range is a mean over photon energy.", "r²SCAN puts the filled d bands of Ag too high, so any transitions from them begin too low, in a true metal by some tenths of an eV. r²SCAN misplaces the f levels of La, so the transitions from or to them are unreliable.", "The lowest plasmon is taken as the first energy at which ε₁ rises through zero with an ε₂ under 2, or under 5 if that zero is sharp. The strongest peak of energy loss can lie far higher. Over 8 eV ε₁ often grazes zero, so the plasmon can be many eV wide, and another zero could have counted. Its energy hasn't been tested against measurement."], "structure": {"cell": {"a": 4.649, "b": 11.068, "c": 15.693}, "sites": [["La", "4c", 0, 0.1061, 0.25], ["La", "8f", 0, 0.3981, 0.0977], ["Ag", "4c", 0, 0.8172, 0.25], ["Ag", "8f", 0, 0.114, 0.0429], ["Ga", "8f", 0, 0.3047, 0.6042]], "relaxed_in": "r²SCAN", "starting_structure": "a calculated one from the Alexandria database"}, "values": {"unscreened_plasma_energy_of_free_electrons_eV": 2.46, "least_unscreened_plasma_energy_over_polarisations_eV": 2.18, "polarisation_of_plasmon_and_onset": "along a", "lowest_plasmon_eV": 11.63, "interband_onset_eV": null, "reflectance_percent": {"450 nm": 50, "550 nm": 55, "633 nm": 57, "650 nm": 57}, "permittivity_at_633_nm": {"ε1": -5.0, "ε2": 16}, "interband_ε2": {"0.5 eV": 67, "0.75 eV": 58, "1 eV": 42, "1.25 eV": 30, "1.5 eV": 22, "2 eV": 15, "3 eV": 7.1, "5 eV": 7.0}, "plasmonic_quality_−ε1/ε2_at_633_nm": 0.32, "colour_CIELAB": {"L*": 79, "a*": -2, "b*": 5, "C*": 5}, "sunlight_absorbed_by_an_opaque_piece_percent": 40, "daylight_through_a_10_nm_film_percent": 31, "width_of_hyperbolic_range_eV": 0.0, "absorption_of_a_small_sphere_in_water_um2_per_um3": {"400 to 700 nm": 25, "700 to 1350 nm": 5.7}, "mean_interband_ε2_from_800_to_2500_nm": 42}, "ground_state": {"method": "r²SCAN", "program": "dft", "energy_above_hull_meV_per_atom": 58, "magnetic_order": "none"}, "notes_on_the_results": {"notes": ["The free electrons' plasma energy is 2.46 eV (2.9 along a, 2.2 along b and 2.2 along c). The plasmon is given for light polarised along a, where the crystal conducts best. That polarisation's ε₁ first rises through zero at 3.01 eV, but with an ε₂ of 6.3 that is too damped to count as a plasmon. The lowest zero that is sharp, or has little loss, is the plasmon at 11.63 eV.", "Up to 8 eV, the mean ε₂ of the transitions between bands has a local peak of 8.1 at 4.6 eV. For light polarised along a, the ε₂ of the transitions between bands is already over 1 at 0.3 eV, the lowest energy that is looked at, so no onset is given. A clear window, in which it stays under 1 just above the plasmon, is looked for only where the plasmon lies under 5 eV.", "At 633 nm, depending on the polarisation, it reflects 54% along a, 59% along b and 57% along c, a contrast of 5 points.", "The absorption of a small sphere of it in water has no strong, clear peak between 0.5 and 5 eV, but rises to 71 μm² per μm³ by 5 eV. The sphere's plasmon needs ε₁ near −3.5 and a small ε₂.", "From 3.01 eV to 4.56 eV, ε₁ is negative for one polarisation and positive for another, and that is the widest of several such stretches. But to count as hyperbolic it has to be larger in size than ε₂ in both, and no such range is 0.05 eV wide. Within that stretch it comes nearest at 3.46 eV, where ε is 2.5 + 6.1i along a, −2.5 + 6.3i along b and 0.21 + 7.1i along c."]}, "run_times": {"this_property": ["r²SCAN single point with independent-particle optics (16 atoms, 160 k-points, 40-point k-mesh for the optics, 302 bands, k·p interpolation between the k-points): 50 s on 16 vCPUs (AMD EPYC)."]}}